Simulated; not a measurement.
{"formula": "LiAgCuBr4", "space_group": "Imma", "property": "relaxed structure and formation energy", "method": {"name": "r²SCAN+rVV10", "program": "dft"}, "notes": ["A learned potential took the relaxation's first steps, and DFT finished it. No distortion of lower symmetry was looked for, except any that an order of spins or orbitals brings, so the crystal may be unstable against one.", "The hull is built from a list of measured and predicted phases of these elements, in the same method. Most of those were relaxed by a learned potential and then loosely by DFT, which in a few left the potential's cell as it was.", "In our tests the cohesive energies of 22 transition metals missed by 0.4 eV per atom on average, and a compound carries its elements' errors in proportion.", "A label such as Br1 counts that element's sites, in the structure's order.", "The formation energy is relative to bcc Li, fcc Ag, fcc Cu and solid Br₂.", "Our list of phases has no other structure of this formula, so none was compared.", "r²SCAN binds monovalent Cu in halides too weakly against divalent Cu and the metal, by 0.3 to 0.5 eV for each Cu atom in our tests against measurement. So it makes the real CuCl, CuBr and CuI unstable, and halides with less Cu too stable.", "Its gap is called direct or indirect in the zone of the magnetic cell, which is twice as large as the crystal's primitive cell and folds its bands.", "Without a U, the gap in r²SCAN+rVV10 of a compound with moments on an open d shell can be several times too narrow.", "r²SCAN+rVV10 can choose the wrong magnetic order, or give one to a crystal that really has none."], "values": {"formation_energy_eV_per_atom": -0.751, "energy_above_hull_meV_per_atom": 51, "cohesive_energy_eV_per_atom": 2.87, "band_gap_eV": 0.21, "gap_is_direct": false, "least_direct_gap_eV": 0.23, "density_g_per_cm3": 4.91, "volume_Å3_per_atom": 24.04, "magnetic_order": "antiferromagnetic", "kind_of_order_is_decided_in_this_method": true, "net_moment_μB_per_formula_unit": 0.0, "dimensions_of_bonding": 3, "is_polar": false, "nearest_neighbours_Å": {"Cu–Br": 2.41, "Li–Br": 2.61, "Ag–Br": 2.64}, "neighbours": {"Li": "6 Br (2 at 2.61 and 4 at 2.74 Å) [LiBr₆ octahedron, angles 81 to 99°]", "Ag": "4 Br at 2.64 Å [AgBr₄ tetrahedron, angles 102 to 128°]", "Cu": "6 Br (2 at 2.41 and 4 at 2.73 Å, the nearest two 180° apart) [CuBr₆ octahedron, uneven bonds, angles 81 to 99°]", "Br1": "1 Cu at 2.41 Å, 1 Ag at 2.64 Å and 2 Li at 2.74 Å", "Br2": "1 Li at 2.61 Å, 1 Ag at 2.64 Å and 2 Cu at 2.73 Å"}, "shortest_distances_of_other_pairs_Å": {"Li–Cu": 3.82}, "lowest_mixture_of_other_formulas": [{"formula": "CuBr2", "space_group": "C2/m", "share_of_atoms": 0.429, "formation_energy_eV_per_atom": -0.422, "structure_is_from": "the Materials Project"}, {"formula": "AgBr", "space_group": "Fm-3m", "share_of_atoms": 0.286, "formation_energy_eV_per_atom": -0.436, "structure_is_from": "the Materials Project"}, {"formula": "LiBr", "space_group": "Fm-3m", "share_of_atoms": 0.286, "formation_energy_eV_per_atom": -1.736, "structure_is_from": "the Materials Project"}], "energy_above_that_mixture_meV_per_atom": 51}, "structure": {"cell": {"a": 8.306, "b": 8.268, "c": 9.802}, "sites": [["Li", "4c", 0.25, 0.25, 0.25], ["Ag", "4e", 0, 0.25, 0.6319], ["Cu", "4a", 0, 0, 0], ["Br", "8h", 0, 0.0338, 0.2438], ["Br", "8i", 0.2139, 0.25, 0.986]], "relaxed_in": "r²SCAN+rVV10", "before_relaxation": {"source": "a calculated one from the Alexandria database", "space_group": "Imma", "cell": {"a": 8.126, "b": 8.183, "c": 10.81}, "sites": [["Li", "4c", 0.25, 0.25, 0.25], ["Ag", "4e", 0, 0.25, 0.6365], ["Cu", "4a", 0, 0, 0], ["Br", "8h", 0, 0.0241, 0.2273], ["Br", "8i", 0.2248, 0.25, 0.9999]]}}, "notes_on_the_results": {"notes": ["Through its 6 Br, Li shares edges with 2 Li and 4 Cu, and corners with 6 Ag. Through its 4 Br, Ag shares corners with 6 Li and 6 Cu. Through its 6 Br, Cu shares edges with 4 Li and 2 Cu, and corners with 6 Ag."], "on_the_method": {"known_error": "On compounds with a large volume per atom in our tests, it missed measured formation enthalpies by 0.06 eV per atom and volumes by 1.7% on average. Its competing phases and elements may have used any of our builds. Put on one zero, their energies agreed within 0.13 meV per atom in nine of ten, but about one magnetic run in fifty ended in another state."}}, "run_times": {"relaxation_and_ground_state": ["The learned potential PET-MAD, first guess at the structure, which DFT may not use (14 atoms): 14 s on 4 vCPUs (AMD EPYC).", "r²SCAN+rVV10 single point, 2 runs (14 atoms): 15 s (4×4×4 k-mesh, light settings) and 20 s (3×3×3 k-mesh, spin-polarised) on 4 vCPUs (Intel Xeon).", "r²SCAN+rVV10 single point, 18 runs (spin-polarised): from 9 s (14 atoms, 4×4×4 k-mesh, light settings) to 44 s (28 atoms, 144 k-points) on 16 vCPUs (Intel Xeon), summing to 5.1 min.", "r²SCAN+rVV10 relaxation, 4 runs (spin-polarised): from 11 s (28 atoms, 36 k-points, 2 steps) to 2.1 min (28 atoms, 144 k-points, 8 steps) on 16 vCPUs, summing to 4.6 min.", "r²SCAN+rVV10 single point with band energies, 2 runs (28 atoms, 144 k-points, spin-polarised): 41 s (bands at 74 k-points) and 80 s (bands at 29 k-points) on 16 vCPUs.", "Together these used 3.2 vCPU-hours."]}}